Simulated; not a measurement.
{"formula": "NaLi2Sb", "space_group": "Fm-3m", "property": "orbital make-up of the electronic states", "method": {"name": "r²SCAN, with Löwdin's projections of the states", "program": "our DFT code", "known_error": "In our tests on 61 crystals, our DFT code and VASP agreed within 0.05 eV on a centre and 1 point on a share nine times in ten, but another choice of orbitals often changes a share by 10 to 60% of itself, and typically moves a centre by 0.1 eV, or by 0.3 for an early metal's d and 0.7 for a metal's p."}, "notes": ["Our DFT code projects the states on free atoms' orbitals, made orthogonal by Löwdin's method, and our own script averages over energy, so counts and shares are approximate.", "A shell's centre is the mean energy of the middle 80% of its filled states, over all its element's atoms, and its marks are the means around their 10% and 90% points. Its count includes its share of the bonds, so a formally empty shell has one too.", "Energies are from the valence-band top, and states are counted down to −17 eV. A shell may have gaps between its marks, so its centre is a mean and needn't be a level. Weight in a distant band can pull a mark far out, and the centre too.", "The shares of the highest filled and the lowest empty state are means over any states that are degenerate with them. Those within 0.3 eV can differ, since a flatter band nearby can outweigh that state.", "These states are calculated without spin–orbit coupling, which would split Sb 5p.", "The remaining notes are on the crystal's structure and ground state.", "With spin–orbit coupling a gap in r²SCAN is usually too narrow, so it needn't be nearer the real one than the gap without."], "caution": "Some of these results are doubtful; see the notes after them.", "values": {"filled_shells": {"Sb 5s": {"electrons_per_atom": 1.7, "centre_eV": -8.61, "lower_mark_eV": -8.9, "upper_mark_eV": -7.2}, "Sb 5p": {"electrons_per_atom": 4.9, "centre_eV": -1.74, "lower_mark_eV": -3.0, "upper_mark_eV": -0.7}}, "shares_within_0.3_eV_of_the_valence_band_top_percent": {"Sb 5p": 96, "the rest": 4}, "shares_within_0.3_eV_of_the_conduction_band_bottom_percent": {"Sb 5s": 7, "Sb 5p": 3, "the rest": 90}, "shares_of_the_highest_filled_state_percent": {"Sb 5p": 98, "the rest": 2}, "shares_of_the_lowest_empty_state_percent": {"Sb 5s": 8, "the rest": 92}}, "structure": {"cell": {"a": 6.809}, "sites": [["Na", "4a", 0, 0, 0], ["Li", "8c", 0.25, 0.25, 0.25], ["Sb", "4b", 0.5, 0.5, 0.5]], "relaxed_in": "r²SCAN", "starting_structure": "a calculated one from the Materials Project"}, "ground_state": {"method": "r²SCAN", "program": "our DFT code", "energy_above_hull_meV_per_atom": 0, "magnetic_order": "none"}, "notes_on_the_results": {"notes": ["The rest of the states lies in shells that aren't named, such as most elements' outer s, or in no orbital, as between the atoms. At the conduction-band bottom it is so large that the named shells are a poor description. Most metals' empty p shells aren't projected on, so their neighbours' counts and shares take in part of that weight.", "The remaining notes are on the crystal's structure and ground state.", "Without spin–orbit coupling, a narrow gap in r²SCAN of a compound of Sb, Te, Hg or Tl can be too wide as well as too narrow."]}, "run_times": {"this_property": ["Our DFT code, r²SCAN single point with density of states (4 atoms, 7×7×7 k-mesh, 14×14×14 k-mesh for the density of states): 3 s on 4 vCPUs (AMD EPYC)."]}}